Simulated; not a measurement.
{"formula": "NbV2Sn", "space_group": "Ama2", "property": "plasma frequency and Fermi velocity", "method": {"name": "r²SCAN", "program": "The DFT code and BoltzTraP2 26.3.1", "known_error": "In our tests on 28 metals, its plasma frequencies missed the measured ones by 13% in the median and were mostly too high, most of all in the magnets Fe and FeSn, at 1.7 and 2.6 times the measured."}, "notes": ["BoltzTraP2 interpolated the bands from 1099 irreducible k-points. The sums over the Fermi surface are at 300 K, without spin–orbit coupling. The plasma frequency is Drude's, unscreened. All electrons are taken to have one mean free path λ, which isn't calculated. Correlations that make electrons heavier are left out.", "These are the figures of the magnetic order that is given, and can change much with that order.", "The remaining notes are on the crystal's structure and ground state.", "r²SCAN can give a metal moments that are too large, or that the real one lacks, and can choose the wrong order."], "caution": "The crystal's structure or ground state is in some doubt; see the notes after the results.", "values": {"plasma_frequency_eV": 1.88, "rms_fermi_velocity_1e5_m_per_s": 1.76, "resistivity_times_mean_free_path_1e-16_ohm_m2": 27.0, "lowest_plasma_frequency_eV": 1.86, "highest_plasma_frequency_eV": 1.92, "resistivity_times_mean_free_path_along_best_axis_1e-16_ohm_m2": 26.0, "resistivity_times_mean_free_path_along_worst_axis_1e-16_ohm_m2": 27.6, "spin_polarisation_of_current_percent": -49}, "structure": {"cell": {"a": 5.103, "b": 7.195, "c": 7.282}, "sites": [["Nb", "4b", 0.25, 0.122, 0], ["V", "4a", 0, 0, 0.3615], ["V", "4b", 0.25, 0.3678, 0.2568], ["Sn", "4b", 0.25, 0.237, 0.6221]], "relaxed_in": "r²SCAN", "starting_structure": "a calculated one from the Open Quantum Materials Database"}, "ground_state": {"method": "r²SCAN", "program": "dft", "energy_above_hull_meV_per_atom": 44, "magnetic_order": "ferrimagnetic"}, "notes_on_the_results": {"notes": ["The plasma frequency is 1.92 eV along c, 1.86 along b and 1.86 along a, with a root mean square of 1.88.", "The resistivity times λ is 26.0 × 10⁻¹⁶ Ω m² along c, 27.4 along a and 27.6 along b, with a harmonic mean of 27.0.", "The mean plasma frequency is 0.95 eV for the majority spin and 1.62 eV for the minority spin, which add in squares. In these sums the two spins have 0.26 and 0.47 states per eV and atom, with root-mean-square velocities of 1.48 and 1.89 × 10⁵ m/s. With one relaxation time, the current's spin polarisation is 49%, in favour of the minority spin.", "The remaining notes are on the crystal's structure and ground state.", "In its magnetic order, a distortion strains the crystal by up to 0.3% and shifts atoms by up to 0.05 Å, which is averaged out in the structure that is given."]}, "run_times": {"this_property": ["r²SCAN single point with band energies, 6 runs (8 atoms, 640 k-points, spin-polarised): from 43 s (bands at 152 k-points) to 79 s (bands at 550 k-points) on 16 vCPUs (AMD EPYC), summing to 5.4 min.", "BoltzTraP2, band interpolation and Boltzmann transport, 3 runs (8 atoms): from 5 s (15 bands, 152 irreducible k-points) to 9 s (16 bands, 1,099 irreducible k-points) on 4 vCPUs (AMD EPYC), summing to 20 s.", "Together these used 88 vCPU-minutes."]}}